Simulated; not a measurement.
{"formula": "K2LiAlF6", "space_group": "Fm-3m", "property": "phonon spectrum", "method": {"name": "harmonic phonons by finite displacements in r²SCAN", "program": "The DFT code for the forces and phonopy 4.13 for the interpolation, with our own scripts for the force constants and sums", "known_error": "In our tests of r²SCAN on insulators without moments, the highest optical frequency at Γ, without any longitudinal shift, was typically 1.3% from the measured one (91 crystals) and the entropy at 298 K 1.2% (62), with nine in ten within about 6 and 4%, but one soft polar mode was 30% too low."}, "notes": ["The force constants are from frozen waves at 8 distinct wavevectors, on a superlattice that is at least 22 Å across.", "The LO–TO splitting is from Born charges and ε∞ found by perturbation theory with r²SCAN.", "The optical frequencies at Γ are without the shift of the longitudinal modes.", "The sums over the modes are given whether or not the crystal survives to each temperature, and leave out anharmonicity and thermal expansion.", "An instability between the calculated wavevectors could be missed, as could a weak one to a uniform strain.", "The Debye temperature is that of a Debye spectrum with the same mean frequency, and can lie far from the usual one, which rests on the sound waves.", "The dispersion's lines are in the reciprocal axes of the conventional cell, and run from Γ up to the wave that doubles the primitive cell. At ζ = 0 the longitudinal modes have their shift for that direction.", "The remaining notes are on the crystal's structure and ground state.", "The gap of a halide in r²SCAN is typically 25 to 35% too narrow, by our tests."], "structure": {"cell": {"a": 7.816}, "sites": [["K", "8c", 0.25, 0.25, 0.25], ["Li", "4a", 0, 0, 0], ["Al", "4b", 0.5, 0.5, 0.5], ["F", "24e", 0.2671, 0, 0]], "relaxed_in": "r²SCAN", "starting_structure": "a measured one from the Crystallography Open Database"}, "values": {"has_imaginary_modes": false, "highest_frequency_cm-1": 653, "optical_frequencies_at_gamma_cm-1": [125, 125, 125, 161, 161, 161, 175, 175, 175, 236, 236, 236, 275, 275, 275, 338, 338, 338, 356, 356, 387, 387, 387, 541, 572, 572, 572], "highest_longitudinal_frequency_at_gamma_cm-1": 653, "frequencies_at_zone_boundary_cm-1": {"L": [85, 85, 119, 119, 149, 150, 157, 168, 168, 174, 174, 184, 223, 253, 253, 270, 270, 291, 324, 324, 380, 380, 396, 396, 396, 408, 532, 552, 552, 651], "X": [108, 108, 128, 135, 135, 140, 163, 165, 165, 185, 185, 189, 232, 232, 243, 267, 288, 288, 313, 313, 352, 357, 390, 390, 412, 443, 527, 579, 579, 608]}, "dispersion_cm-1": {"(ζ, 0, 0)": {"ζ = 0": [0, 0, 0, 125, 125, 125, 161, 161, 161, 175, 175, 206, 236, 236, 236, 275, 275, 338, 338, 338, 352, 356, 356, 387, 387, 414, 541, 572, 572, 653], "ζ = 1/2": [77, 77, 102, 127, 135, 135, 151, 159, 159, 175, 175, 204, 238, 238, 240, 277, 277, 312, 328, 328, 345, 356, 389, 389, 389, 421, 535, 575, 575, 634], "ζ = 1": [108, 108, 128, 135, 135, 140, 163, 165, 165, 185, 185, 189, 232, 232, 243, 267, 288, 288, 313, 313, 352, 357, 390, 390, 412, 443, 527, 579, 579, 608]}, "(ζ, ζ, 0)": {"ζ = 0": [0, 0, 0, 125, 125, 125, 161, 161, 161, 175, 175, 206, 236, 236, 236, 275, 275, 338, 338, 338, 352, 356, 356, 387, 387, 414, 541, 572, 572, 653], "ζ = 1/2": [69, 105, 122, 139, 143, 145, 158, 162, 165, 173, 173, 178, 229, 242, 250, 270, 272, 301, 326, 336, 351, 376, 382, 397, 399, 416, 532, 553, 583, 634], "ζ = 1": [108, 108, 128, 135, 135, 140, 163, 165, 165, 185, 185, 189, 232, 232, 243, 267, 288, 288, 313, 313, 352, 357, 390, 390, 412, 443, 527, 579, 579, 608]}, "(ζ, ζ, ζ)": {"ζ = 0": [0, 0, 0, 125, 125, 125, 161, 161, 161, 175, 175, 206, 236, 236, 236, 275, 275, 338, 338, 338, 352, 356, 356, 387, 387, 414, 541, 572, 572, 653], "ζ = 1/4": [52, 52, 107, 131, 131, 137, 154, 158, 158, 177, 177, 193, 230, 243, 243, 272, 272, 315, 332, 332, 373, 373, 375, 387, 387, 414, 537, 563, 563, 652], "ζ = 1/2": [85, 85, 119, 119, 149, 150, 157, 168, 168, 174, 174, 184, 223, 253, 253, 270, 270, 291, 324, 324, 380, 380, 396, 396, 396, 408, 532, 552, 552, 651]}}, "density_of_states": {"bin_width_cm-1": 40, "percent_of_modes": [0, 2, 5, 17, 15, 5, 11, 5, 8, 12, 5, 0, 0, 5, 5, 2, 1]}, "mean_frequency_cm-1": 286, "mean_frequency_by_element_cm-1": {"K": 155, "Li": 287, "Al": 459, "F": 300}, "debye_temperature_of_the_mean_frequency_K": 548, "widest_gap_cm-1": 84, "branch_groups": [{"branches": 12, "range_cm-1": [0, 206], "kinetic_energy_percent": {"K": 48, "F": 45}}, {"branches": 3, "range_cm-1": [223, 253], "kinetic_energy_percent": {"F": 91}}, {"branches": 11, "range_cm-1": [265, 443], "kinetic_energy_percent": {"F": 71, "Li": 22}}, {"branches": 1, "range_cm-1": [527, 541], "kinetic_energy_percent": {"F": 99}}, {"branches": 3, "range_cm-1": [552, 653], "kinetic_energy_percent": {"Al": 62, "F": 35}}], "zero_point_energy_meV_per_atom": 53.2, "vibrational_free_energy_meV_per_atom": {"50 K": 53, "100 K": 51, "200 K": 41, "298 K": 21, "600 K": -77, "1000 K": -265}, "vibrational_entropy_J_per_K_mol_atoms": {"50 K": 1.2, "100 K": 5.5, "200 K": 15.1, "298 K": 22.8, "600 K": 38.6, "1000 K": 50.9}, "isochoric_heat_capacity_J_per_K_mol_atoms": {"50 K": 3.2, "100 K": 9.8, "200 K": 17.6, "298 K": 20.9, "600 K": 23.8, "1000 K": 24.5}, "isochoric_specific_heat_at_298_K_J_per_g_K": 0.923, "mean_on_site_force_constant_N_per_m": {"K": 61, "Li": 36, "Al": 390, "F": 122}, "rms_displacement_along_one_axis_at_298_K_Å": {"K": 0.106, "Li": 0.142, "Al": 0.082, "F": 0.105}, "rms_displacement_along_one_axis_at_0_K_Å": {"K": 0.055, "Li": 0.097, "Al": 0.045, "F": 0.062}}, "ground_state": {"method": "r²SCAN", "program": "dft", "energy_above_hull_meV_per_atom": 0, "magnetic_order": "none"}, "notes_on_the_results": {"notes": ["The zone's boundary is listed only where a wave doubles the cell. The softest mode there has 54% of its kinetic energy on F, 32% on K and 14% on Al, and moves the atoms mostly across the wavevector."]}, "run_times": {"this_property": ["r²SCAN single point, 13 runs: from 8 s (10 atoms, 4×4×4 k-mesh) to 20 s (20 atoms, 32 k-points) on 4 vCPUs (AMD EPYC), summing to 3.2 min.", "r²SCAN single point, 25 runs (40 atoms, 16 k-points): 9 to 21 s each on 16 vCPUs (AMD EPYC), summing to 5.2 min.", "r²SCAN DFPT permittivity and Born charges with their ground state (10 atoms, 4×4×4 k-mesh, further k-points of its own for the field's response): 10 s on 4 vCPUs (AMD EPYC).", "phonopy, phonon spectrum and thermal properties from given force constants (10 atoms): 3 s on 4 vCPUs (AMD EPYC).", "phonopy, phonon density of states from given force constants (10 atoms): 4 s on 4 vCPUs (AMD EPYC).", "phonopy, phonon dispersion from given force constants (10 atoms): 2 s on 4 vCPUs (AMD EPYC).", "Together these used 98 vCPU-minutes."]}}